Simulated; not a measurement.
{"formula": "Ca2Rh3PdSb4", "space_group": "P-4m2", "property": "plasma frequency and Fermi velocity", "method": {"name": "r²SCAN", "program": "The DFT code and BoltzTraP2 26.3.1", "known_error": "In our tests on 28 metals, its plasma frequencies missed the measured ones by 13% in the median and were mostly too high, most of all in the magnets Fe and FeSn, at 1.7 and 2.6 times the measured."}, "notes": ["BoltzTraP2 interpolated the bands from 252 irreducible k-points. The sums over the Fermi surface are at 300 K, without spin–orbit coupling. The plasma frequency is Drude's, unscreened. All electrons are taken to have one mean free path λ, which isn't calculated. Correlations that make electrons heavier are left out."], "values": {"plasma_frequency_eV": 4.24, "rms_fermi_velocity_1e5_m_per_s": 5.32, "resistivity_times_mean_free_path_1e-16_ohm_m2": 15.5, "lowest_plasma_frequency_eV": 2.99, "highest_plasma_frequency_eV": 4.74, "resistivity_times_mean_free_path_along_best_axis_1e-16_ohm_m2": 12.1, "resistivity_times_mean_free_path_along_worst_axis_1e-16_ohm_m2": 35.9}, "structure": {"cell": {"a": 4.557, "c": 10.412}, "sites": [["Ca", "2g", 0, 0.5, 0.246], ["Rh", "1a", 0, 0, 0], ["Rh", "2g", 0, 0.5, 0.6224], ["Pd", "1b", 0.5, 0.5, 0], ["Sb", "1c", 0.5, 0.5, 0.5], ["Sb", "1d", 0, 0, 0.5], ["Sb", "2g", 0, 0.5, 0.8696]], "relaxed_in": "r²SCAN", "starting_structure": "a calculated one from the Alexandria database"}, "ground_state": {"method": "r²SCAN", "program": "dft", "energy_above_hull_meV_per_atom": 62, "magnetic_order": "none"}, "notes_on_the_results": {"notes": ["The plasma frequency is 4.74 eV in the ab plane and 2.99 along c, with a root mean square of 4.24. On their own k-mesh, these sums have 0.52 states per eV and atom at the Fermi level.", "The resistivity times λ is 12.1 × 10⁻¹⁶ Ω m² in the ab plane and 35.9 along c, with a harmonic mean of 15.5."]}, "run_times": {"this_property": ["r²SCAN single point with band energies (10 atoms, 196 k-points, bands at 50 k-points): 17 s on 4 vCPUs (AMD EPYC).", "r²SCAN single point with band energies, 4 runs (10 atoms, 196 k-points): from 14 s (bands at 105 k-points) to 41 s (bands at 320 k-points) on 16 vCPUs, summing to 2.0 min.", "BoltzTraP2, band interpolation and Boltzmann transport, 3 runs (10 atoms, 7 bands): from 5 s (50 irreducible k-points) to 7 s (252 irreducible k-points) on 4 vCPUs (Intel Xeon), summing to 17 s.", "Together these used 34 vCPU-minutes."]}}